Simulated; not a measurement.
{"formula": "Ag2ZnSnTe4", "space_group": "I-4", "property": "point defect", "of": {"defect": "Zn on Ag's site", "site": ["Ag", "2a", 0, 0, 0]}, "method": {"name": "r²SCAN+rVV10 supercell at one k-point, searched from several starting structures in PBEsol, corrected for its size, and set against HSE06's band edges", "program": "VASP 6.6.1, with our DFT code for the band edges and the permittivity, and pydefect 0.10.1 for the correction"}, "notes": ["Charges from +1 to −1 were calculated, in a supercell of 48 atoms whose images lie 11.8 Å apart. There, at one mean-value k-point, away from Γ, VASP relaxed eleven defect structures with PBEsol, and then, with r²SCAN+rVV10, the best at each charge that the defect held. A relaxation stops, often at its first step in the second functional, once it is predicted to gain under 4 meV more in the first or 8 meV in the second, and that gain is counted. One that runs out of steps may have up to 50 meV left. The size correction (after Kumagai and Oba) uses a static permittivity of 11.2 to 11.9 by axis, from our DFT code's perturbation theory with r²SCAN. That functional gives this crystal a direct gap of only 0.45 eV, so the permittivity is a rough one, from a coarse k-mesh that avoids the points of high symmetry. Of two sites it is on the one that is lowest at a charge of +1, by 0.03 eV in PBEsol. Its other charges were started only there, and on another site its levels may differ.", "Only the nearest neighbours are listed, so longer bonds may be left out.", "The remaining notes are on the crystal's structure and ground state.", "The ground state's two gaps alone don't show whether spin–orbit coupling has inverted the bands.", "r²SCAN+rVV10 puts Cu's and Ag's filled d levels too high, so such a compound's gap is typically 0.6 to 1.1 eV too narrow, and can close.", "With spin–orbit coupling a gap in r²SCAN+rVV10 is usually too narrow, unless the bands are inverted, so it needn't be nearer the real one than the gap without."], "caution": "Some of these results are doubtful; see the notes after them.", "values": {"host_band_gap_eV": 0.88, "stable_charges": [1, 0], "transition_levels": [{"charges": "+1/0", "above_valence_band_eV": 0.87, "below_conduction_band_eV": 0.01, "kind": "shallow donor"}], "formation_energy_with_fermi_level_at_valence_band_top_eV": {"+1": 0.04, "0": 0.91}, "formation_energy_with_fermi_level_in_mid_gap_eV": 0.48, "growth_for_these_energies": {"favours_the_defect": "most", "chemical_potentials_from_elements_at_0_K_eV": {"Zn": -1.07, "Ag": -0.12}, "in_equilibrium_with": ["the phases into which the crystal would decompose, in its place", "elemental Te", "solid Ag₂Te from the Materials Project", "solid ZnTe from the Materials Project"]}}, "structure": {"cell": {"a": 6.388, "c": 12.38}, "sites": [["Ag", "2a", 0, 0, 0], ["Ag", "2c", 0, 0.5, 0.25], ["Zn", "2b", 0, 0, 0.5], ["Sn", "2d", 0, 0.5, 0.75], ["Te", "8g", 0.241, 0.2419, 0.3806]], "relaxed_in": "r²SCAN+rVV10", "starting_structure": "a calculated one, made by putting other elements into a structure from the Materials Project or the Crystallography Open Database and relaxing it with the learned potential PET-OMat"}, "ground_state": {"method": "r²SCAN+rVV10", "program": "our DFT code", "energy_above_hull_meV_per_atom": 18, "magnetic_order": "none"}, "notes_on_the_results": {"notes": ["Aligned by the mean electrostatic potential, HSE06's valence-band top lies 0.27 eV below r²SCAN+rVV10's, and its conduction-band bottom 0.19 eV above r²SCAN+rVV10's, whose gap is 0.42 eV with the supercell's settings. These values leave out spin–orbit coupling, which narrows the ground state's gap by 0.18 eV. Unless it is said below, a deep level stays put while those edges move, so its depth changes by that edge's shift.", "The level (+1/0) is shallow: no deeper state of its electron was found by a search that began in PBEsol, and a hydrogen-like model with a calculated band mass of 0.1 free-electron masses binds it by roughly 0.01 eV.", "At a charge of +1, it has 4 Te at 2.69 Å, where Ag had 4 Te at 2.76 Å.", "These energies put the crystal 18 meV per atom above its competing phases of other formulas, which is within the functional's error, so it is taken as level with them, which narrows the chemical potentials' range or fixes them.", "At a charge of −1 the extra electrons spread widely from each of the search's usual starting structures that settled in PBEsol, whose conduction band lies too low. So three distorted starting structures were relaxed again at a k-point where that band lies 0.20 eV higher. None gave a settled structure with those electrons localised in the gap. A DX centre isn't ruled out.", "With the Fermi level at the valence-band top, the formation energy is 2.56 eV at a charge of −1. By these runs that charge is never stable, and in a larger cell the defect may not keep it."], "on_the_method": {"known_error": "This sort of defect wasn't checked systematically, but donors' levels deeper than 0.1 eV were 0.4 eV from measured ones on average, and anion vacancies' 0.6 eV; formation energies were 0.5 eV off for Schottky and Frenkel pairs, nearly all in halides, and a like calculation of neutral oxygen vacancies was 0.8 eV off."}}, "run_times": {"this_property": ["Our DFT code, r²SCAN single point, 2 runs (8 atoms): 10 s (36 k-points) and 22 s (144 k-points) on 4 vCPUs.", "Our DFT code, r²SCAN single point with band energies, 2 runs (8 atoms, 5×5×5 k-mesh): 15 s (bands at 3 k-points) and 41 s (bands at 80 k-points) on 4 vCPUs.", "Our DFT code, HSE06 single point with band energies (8 atoms, 75 k-points, bands at 1 k-point): 80 s on 16 vCPUs (AMD EPYC).", "Our DFT code, HSE06 single point (8 atoms, 75 k-points): 65 s on 16 vCPUs (AMD EPYC).", "Our DFT code, r²SCAN single point with band energies (8 atoms, 75 k-points, bands at 4 k-points): 7 s on 4 vCPUs (Intel Xeon 6975P-C).", "Our DFT code, r²SCAN DFPT permittivity and Born charges with their ground state (8 atoms, 32 k-points): 1.8 min on 16 vCPUs (AMD EPYC).", "Our DFT code, r²SCAN DFPT Γ-point phonons with their ground state (8 atoms, 32 k-points): 62 min on 4 vCPUs (Intel Xeon Platinum 8488C).", "pydefect, finite-size charge corrections, 15 runs: 2 to 3 s each on 4 vCPUs (AMD EPYC), summing to 37 s.", "Its runs, timed or not, include those on the perfect crystal, and any on an element, but not those behind its hull of competing phases."]}}